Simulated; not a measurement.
{"formula": "SrCu4Sb2", "space_group": "R-3m", "property": "Bader charges", "method": {"name": "r²SCAN, with Bader's analysis of the density", "program": "our DFT code", "known_error": "In our tests on over 100 crystals, our DFT code's and VASP's mean charges of an element differed by 0.01 e in the median, and by about 0.3 e at most, in perchlorates, where our DFT code's match a calculation with all the electrons."}, "notes": ["Sites are numbered by element in the order of the structure's list, and are given only where an element's atoms differ by 0.05 e or more.", "A Bader charge is not an oxidation state: in a salt it's usually smaller, and in an alloy it also counts how the atoms share the space.", "Our own script averages the atoms' charges, and gives any maximum of the density on a bond between two like atoms of a non-metal or metalloid to those atoms.", "Electrons between the atoms, as in an electride, count as an atom's unless the density has a maximum there.", "The values leave out spin–orbit coupling."], "structure": {"cell": {"a": 4.344, "c": 24.938}, "sites": [["Sr", "3a", 0, 0, 0], ["Cu", "6c", 0, 0, 0.1413], ["Cu", "6c", 0, 0, 0.4478], ["Sb", "6c", 0, 0, 0.2468]], "relaxed_in": "r²SCAN", "starting_structure": "a calculated one from the Alexandria database"}, "values": {"mean_charges_e": {"Sr": 1.36, "Cu": 0.01, "Sb": -0.71}, "charges_of_unlike_sites_e": {"Cu1": 0.09, "Cu2": -0.06}, "mean_basin_volumes_Å3": {"Sr": 20.0, "Cu": 13.9, "Sb": 30.1}}, "ground_state": {"method": "r²SCAN", "program": "our DFT code", "energy_above_hull_meV_per_atom": 64, "magnetic_order": "none"}, "run_times": {"this_property": ["Our DFT code, r²SCAN single point with Bader charges (7 atoms, 722 k-points): 35 s on 4 vCPUs (Intel Xeon)."]}}